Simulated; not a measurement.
{"title": "HF breaking the Ge–Ge dimer bond of (*Ge)₂(*GeI)GeI, on Ge(100)-(2×1), with one I on each dimer atom", "sort": "cleavage of a dimer bond", "process": "chemical etching, by neutral molecules or atoms in a vacuum, with no ions, light or solvent", "equation": "(*Ge)₂(*GeI)GeI + HF(g) → (*Ge)₂GeIF + *GeHI", "notation": "A star marks an atom that is bound to the rest of the solid, a dot a dangling bond, and (g) one molecule or atom in the gas.", "surface": "Ge(100)-(2×1), with one I on each dimer atom. It was made from the H-ended face, with I in place of each H.", "molecules": ["HF, hydrogen fluoride"], "series": [{"series": "A molecule breaks one of a surface atom's bonds (the proton's relay: none; the surface: Ge(100)-(2×1), with one I on each dimer atom; the site: 1; the bond: to *GeI (a dimer bond); the atom's end groups: I; the atom's bonds to the solid: 3)", "what_changes": "the etchant", "here": "HF"}, {"series": "A molecule breaks one of a surface atom's bonds (the etchant: HF; the proton's relay: none; the atom's end groups: I; the atom's bonds to the solid: 3; the kind of bond: one to the solid)", "what_changes": "the surface and its site", "here": "Ge(100)-(2×1), with one I on each dimer atom; site 1; (*Ge)₂(*GeI)GeI; bond to *GeI (a dimer bond)"}], "method": {"slab": "The slab was cut from the bulk crystal, with 7 atomic layers and an H-capped back. The lowest 2 layers and their H are held. For this record DFT relaxed all but the 32 held atoms of the slab's 80 (Ge₅₆H₁₆I₈), in a periodic cell of 11.31 by 11.31 Å at 90° (1.28 nm²) that is 27.5 Å high.", "dft": "Plane-wave PAW DFT, with a cutoff of 570 eV (around which the plane waves fade out), a 2×2 mesh of k-points shifted from Γ by 0.5 and 0.5 of a step, Gaussian smearing of 0.01 eV and a dipole correction. Each gas is one molecule in a box, at the same cutoff. Structures were converged on r²SCAN+rVV10's own forces, to 0.03 eV/Å unless a doubt says otherwise, by our optimiser, in which a learned potential only chooses the next point. Each energy is then a single point with a search for lower electronic states, magnetic ones included. The values in HSE06-D3(BJ), rev-vdW-DF2 and RPBE are such single points on r²SCAN+rVV10's structures, and not those methods' own minima or saddles. RPBE has no dispersion term, so can put a state that dispersion binds, as it does a large adsorbed molecule, far too high.", "search": "Paths were searched with the potential PET-MAD (PET-MAD-S 1.6, learned from r²SCAN without spin), with D3(BJ) added. From 1 choice of reacting atoms it relaxed 98 poses with the bonds half made, tried to climb from 4 of them to saddles, and drove the bonds from 10 other starts, and found 4 paths, repeats included. 3 of the lowest paths were then tried in DFT. The record gives one that runs downhill from the gas if there is one, and otherwise the lowest, preferring those without side reactions. Each saddle has a negative curvature in DFT, and was followed down on both sides. A lower path, or another reaction altogether, may exist. Any barrier between the gas and the path's start wasn't searched for in DFT. Beside those counts, a second search from 23 new starts, with another learned potential, offered DFT two further paths. The path that is given came from it. DFT also relaxed an adsorbed form that was built from a like step's. That gave the adsorbed complex.", "clusters": "A value “on a cluster” is the slab's in HSE06-D3(BJ), plus the named method's less HSE06-D3(BJ)'s on H13FGe9I2, which is cut from each structure around the reacting atoms, with H on its 12 cut bonds. A gas is its own cluster. Those runs are the DFT code's, all-electron and scalar-relativistic, with the functionals in x2c-TZVPPall with added diffuse functions, and with no counterpoise correction. Whatever the cluster leaves out, such as most of a molecule's binding by dispersion, stays the hybrid's. As a test of the cut, the change from r²SCAN+rVV10 to HSE06-D3(BJ) in the barrier differs by 0.08 eV between cluster and slab, or 4% of that value. The lowest product has a cluster of its own, around its reacting atoms and any other changed bonds, which is cut from the surface before the step too. No test of that cut is given.", "zero_point_terms": "They are harmonic, from the vibrations of 10 atoms at and around the reacting bonds, with all the others held.", "warnings": "The optimiser's points go through the program's interface for dynamics, which can warn of a trajectory's energy whenever the search jumps to an unrelated structure. A real change of electronic state at a given structure shows against its single point, and is then listed as a doubt."}, "known_errors": ["Where 17 saddles from the same search were set against experiments, mostly for small molecules on silicon and metals, r²SCAN+rVV10's energy from the gas was off by 0.38 eV on average (70% of their mean size), and too low in 16. Against seven measured activation energies of eliminations from silanes, halodisilanes and germanes in the gas, r²SCAN+rVV10 with zero-point terms was off by 0.18 eV on average (8%), and missed our mark on the changes between like reactions (0.28 eV off, or about 100% of their mean size). On those molecules ωB97M-V (7%) and CCSD(T) (5%) met our marks. The highest step of one atom's removal didn't predict the measured activation energies of eight whole etches of Si and SiO₂, and missed our mark. Three of those, all by halogens or their atoms, had a stage for which no path to a stable product was found, and the other five were off by 0.8 eV on average (about 80%).", "In a random 44 steps with a whole barrier, a harder search from another seed moved that by a mean 0.04 eV (3%), and lowered no highest saddle by over 0.05 eV, but in two it found only a barrier 0.3 or 0.5 eV (5 or 48%) higher. Of eight with a partial or stray path, it lowered one by 1.05 eV (75% of those barriers' mean). Of 11 with no barrier, it gave a saddle in one. ", "Energies are electronic ones, extrapolated to no smearing, with no zero-point, thermal or entropy terms and no spin–orbit coupling. They hold for this slab and coverage, and the slab's size wasn't varied for this case."], "doubts": ["Some of these results are doubtful; see the notes after them."], "reacting_bonds": {"mechanism_searched": "The reacting Ge atom gains F, and the Ge atom from which it parts gains H.", "site_and_mechanism": "directly", "bonds_to_form": ["Ge49–F81", "Ge52–H82"], "bonds_to_break": ["F81–H82", "Ge49–Ge52"]}, "outcome": "One saddle was found on the path.", "values": [{"quantity": "barrier", "definition": "The energy of the saddle less that of the adsorbed complex. The path itself starts 0.34 eV above the latter, and no barrier between those two was calculated.", "eV": {"r²SCAN+rVV10": 2.24, "HSE06-D3(BJ)": 2.35, "rev-vdW-DF2": 2.05, "RPBE": 2.23, "ωB97M-V on a cluster": 2.41}, "agreement": "The slab's 3 methods with dispersion span 0.30 eV, or 13% of r²SCAN+rVV10's value.", "zero_point_term_to_add_eV": {"r²SCAN+rVV10": -0.13}}, {"quantity": "saddle's energy from the gas", "definition": "The energy of the saddle less that of the reactants apart. It's negative where the saddle lies below the gas's level.", "eV": {"r²SCAN+rVV10": 1.95, "HSE06-D3(BJ)": 2.16, "rev-vdW-DF2": 1.87, "RPBE": 2.47, "ωB97M-V on a cluster": 2.19}, "agreement": "The slab's 3 methods with dispersion agree on the sign, and span 0.29 eV, or 15% of r²SCAN+rVV10's value. RPBE, without dispersion, has the same sign as r²SCAN+rVV10.", "zero_point_term_to_add_eV": {"r²SCAN+rVV10": -0.08}}, {"quantity": "reverse barrier"}, {"quantity": "largest rise", "definition": "Each method's own largest rise from one state to a later one, between the reactants and the products, among the states that it calculated. In r²SCAN+rVV10 it's from the adsorbed complex to the saddle.", "eV": {"r²SCAN+rVV10": 2.24, "HSE06-D3(BJ)": 2.35, "rev-vdW-DF2": 2.05, "RPBE": 2.47, "ωB97M-V on a cluster": 2.41}, "agreement": "The slab's 3 methods with dispersion span 0.30 eV, or 13% of r²SCAN+rVV10's value.", "zero_point_term_to_add_eV": {"r²SCAN+rVV10": -0.13}}, {"quantity": "adsorption energy", "definition": "The energy of the adsorbed complex less that of the reactants apart. It's negative where the gas binds, before it reacts. Only places near the reacting sites were searched.", "eV": {"r²SCAN+rVV10": -0.28, "HSE06-D3(BJ)": -0.19, "rev-vdW-DF2": -0.18, "RPBE": 0.24, "ωB97M-V on a cluster": -0.23}, "agreement": "The slab's 3 methods with dispersion agree on the sign, and span 0.10 eV, or 36% of r²SCAN+rVV10's value. RPBE, without dispersion, has the opposite sign to r²SCAN+rVV10.", "zero_point_term_to_add_eV": {"r²SCAN+rVV10": 0.05}}, {"quantity": "reaction energy", "definition": "The energy of the path's end less that of the reactants apart. It's negative where the step releases energy. The product is the minimum in which this path ends, and may not be the lowest.", "eV": {"r²SCAN+rVV10": 0.75, "HSE06-D3(BJ)": 0.94, "rev-vdW-DF2": 0.83, "RPBE": 1.46, "ωB97M-V on a cluster": 0.81}, "agreement": "The slab's 3 methods with dispersion agree on the sign, and span 0.19 eV, or 25% of r²SCAN+rVV10's value. RPBE, without dispersion, has the same sign as r²SCAN+rVV10.", "zero_point_term_to_add_eV": {"r²SCAN+rVV10": 0.0}}, {"quantity": "reaction energy to the lowest product found", "definition": "The same equation's energy, to the lowest product found, which was built from another halogen's product of this step, and relaxed by DFT. No path to that product was calculated. This case's series take this value. Its route or site: directly. In it Ge49 is bonded to F81, Ge41, Ge42 and I73; Ge52 is bonded to H82, Ge45, Ge44 and I76; F81 is bonded to Ge49; H82 is bonded to Ge52.", "eV": {"r²SCAN+rVV10": -0.1, "HSE06-D3(BJ)": 0.12, "rev-vdW-DF2": 0.02, "RPBE": 0.61, "ωB97M-V on a cluster": -0.06}, "agreement": "The slab's 3 methods with dispersion disagree on the sign, and span 0.22 eV. RPBE, without dispersion, has the opposite sign to r²SCAN+rVV10."}], "states": {"about": "All of these are r²SCAN+rVV10's, unless a key names another method. An atom's number is its place in the cell, and a bonded neighbour is any atom within about 1.3 times the sum of the covalent radii, which at a saddle can be a mere contact. Energies count from the surface before the step, with any arriving gas far away. An imaginary wavenumber is from DFT's curvature along a direction that the optimiser's model gave, so its size is a lower limit. Stiff vibrations are the harmonic ones above 1300 cm⁻¹, of the atoms around the reacting bonds alone. Bader's charges are left out where their basins were doubtful, and on a slab with covalent bonds between like atoms, where their signs can mislead. Löwdin's are on another scale, and are too positive by the electrons that their orbitals miss, as their mean shows. A slab's gap and edges are those of the whole thin slab at its k-points, surface states and underside included, so they aren't the material's own. Those points omit Γ, so they can overstate even the slab's gap, and serve only to compare states. Where a molecule has no bound empty level, its LUMO is a state of its box. The dipole is the whole cell's, and is positive where its positive end is on top.", "in_order": [{"state": "the surface before the step", "is": "a minimum", "lengths_Å": {"Ge49–Ge52": 2.52}, "bonded_neighbours_Å": {"Ge49": "Ge41 2.43, Ge42 2.43, Ge52 2.52, I73 2.52", "Ge52": "Ge45 2.47, Ge44 2.47, Ge49 2.52, I76 2.52"}, "loewdin_charges_e": {"Ge49": 0.13, "Ge52": 0.13, "mean of all atoms": 0.03}, "gap_eV": {"r²SCAN+rVV10": 1.14, "HSE06-D3(BJ)": 1.56}, "band_edges_from_the_vacuum_eV": {"r²SCAN+rVV10": {"highest_filled": -5.56, "lowest_empty": -4.42}, "HSE06-D3(BJ)": {"highest_filled": -5.81, "lowest_empty": -4.24}}, "dipole_e_Å": -0.6}, {"state": "the arriving gas", "is": "a molecule of HF", "lengths_Å": {"F81–H82": 0.92}, "stiff_vibrations_per_cm": [4095], "bonded_neighbours_Å": {"F81": "H82 0.92", "H82": "F81 0.92"}, "loewdin_charges_e": {"F81": -0.46, "H82": 0.53, "mean of all atoms": 0.04}, "homo_lumo_gap_eV": {"r²SCAN+rVV10": 9.73, "HSE06-D3(BJ)": 10.74}}, {"state": "the adsorbed complex", "is": "a minimum off the path, the lowest that was found with the gas whole, which may lie at another site", "energy_eV": -0.28, "lengths_Å": {"F81–H82": 0.95, "H82–I80": 2.4, "F81–Ge46": 2.84}, "stiff_vibrations_per_cm": [3486], "bonded_neighbours_Å": {"Ge46": "Ge54 2.45, Ge38 2.46, Ge53 2.46, Ge33 2.47", "I80": "Ge56 2.56", "F81": "H82 0.95", "H82": "F81 0.95"}, "loewdin_charges_e": {"Ge46": 0.05, "I80": -0.03, "F81": -0.45, "H82": 0.44, "mean of all atoms": 0.03}, "gap_eV": {"r²SCAN+rVV10": 1.15, "HSE06-D3(BJ)": 1.58}, "dipole_e_Å": -0.54}, {"state": "the path's start", "is": "a minimum", "energy_eV": 0.06, "lengths_Å": {"Ge49–F81": 3.08, "Ge52–H82": 2.9, "F81–H82": 0.95, "Ge49–Ge52": 2.53}}, {"state": "the saddle", "is": "a saddle", "energy_eV": 1.95, "lengths_Å": {"Ge49–F81": 2.0, "Ge52–H82": 1.77, "F81–H82": 1.15, "Ge49–Ge52": 3.31}, "angles_deg": {"H82–F81–Ge49": 82, "Ge52–Ge49–F81": 61, "F81–H82–Ge52": 176, "Ge49–Ge52–H82": 36}, "imaginary_wavenumber_per_cm": 734, "bonded_neighbours_Å": {"Ge49": "F81 2.00, Ge41 2.42, Ge42 2.45, I73 2.51", "Ge52": "H82 1.77, Ge45 2.44, Ge44 2.47, I76 2.60", "F81": "H82 1.15, Ge49 2.00", "H82": "F81 1.15, Ge52 1.77"}, "loewdin_charges_e": {"Ge49": 0.44, "Ge52": 0.0, "F81": -0.4, "H82": 0.27, "mean of all atoms": 0.03}, "gap_eV": {"r²SCAN+rVV10": 1.14, "HSE06-D3(BJ)": 1.56}, "dipole_e_Å": -0.65}, {"state": "the path's end", "is": "a minimum", "energy_eV": 0.75, "lengths_Å": {"Ge49–F81": 1.77, "Ge52–H82": 1.57, "F81–H82": 2.3, "Ge49–Ge52": 3.53}, "stiff_vibrations_per_cm": [1874], "bonded_neighbours_Å": {"Ge49": "F81 1.77, Ge41 2.42, Ge42 2.49, I73 2.52", "Ge52": "H82 1.57, Ge45 2.43, Ge44 2.46, I76 2.53", "F81": "Ge49 1.77", "H82": "Ge52 1.57"}, "loewdin_charges_e": {"Ge49": 0.6, "Ge52": 0.24, "F81": -0.49, "H82": -0.1, "mean of all atoms": 0.03}, "gap_eV": {"r²SCAN+rVV10": 1.13, "HSE06-D3(BJ)": 1.55}, "dipole_e_Å": -0.63}]}, "structures": {"about": "Positions in Å of the reacting groups and the atoms that hold them, with the vacuum along +z. The minima and saddles are r²SCAN+rVV10's. The slab is periodic in its plane, so two bonded atoms may be printed a cell apart.", "the path's start": "Ge41 4.28 4.14 14.08; Ge42 7.16 7.03 14.02; Ge44 7.03 1.50 14.06; Ge45 9.84 4.31 13.96; Ge49 6.15 5.19 15.25; Ge52 7.98 3.44 15.30; I73 5.24 6.06 17.44; I76 8.63 3.36 17.79; F81 5.64 2.76 17.07; H82 6.39 2.85 17.65", "the saddle": "Ge41 4.20 4.14 13.95; Ge42 7.20 7.02 13.98; Ge44 7.11 1.47 14.09; Ge45 9.85 4.28 14.06; Ge49 5.65 5.59 15.23; Ge52 8.06 3.32 15.41; I73 4.52 7.19 16.79; I76 8.66 3.24 17.94; F81 5.73 4.38 16.81; H82 6.62 3.95 16.23", "the path's end": "Ge41 4.18 4.16 13.95; Ge42 7.15 6.96 14.08; Ge44 7.03 1.43 14.04; Ge45 9.97 4.27 14.00; Ge49 5.60 5.51 15.37; Ge52 8.23 3.17 15.28; I73 4.53 7.21 16.88; I76 8.41 3.46 17.79; F81 5.75 4.31 16.66; H82 7.23 4.31 14.91"}, "notes_on_the_results": {"doubts": ["Another proposed path, which might be lower, came to nothing in DFT. A fragment took another site first."]}, "run_times": ["r²SCAN+rVV10 relaxation, with the learned potential PET-MAD choosing the steps, 8 runs (80 to 82 atoms): 106 to 160 s each on 16 vCPUs (AMD EPYC, AMD EPYC 9755, Intel Xeon).", "r²SCAN+rVV10 single point, with a search for lower electronic states, 11 runs (80 to 82 atoms): 173 to 515 s each on 16 vCPUs (AMD EPYC, AMD EPYC 9755, Intel Xeon).", "search for the step's paths with the learned potential PET-MAD and D3(BJ) (82 atoms): 1,335 s on 16 vCPUs (Intel Xeon).", "starts for a second search with the learned potential PET-MAD and D3(BJ) (82 atoms): 128 s on 8 vCPUs (AMD EPYC).", "searches for saddles and their ends with a learned potential, and not DFT (82 atoms): 61 s on one shared H100.", "single points on a second search's paths with the learned potential PET-MAD and D3(BJ) (82 atoms): 46 s on 4 vCPUs (Intel Xeon).", "r²SCAN+rVV10 relaxation of a molecule in the DFT code, with the learned potential PET-MAD choosing the steps (2 atoms): 11 s on 8 vCPUs (AMD EPYC).", "r²SCAN+rVV10 single point of a molecule in the DFT code, with a search for lower electronic states (2 atoms): 17 s on 8 vCPUs (AMD EPYC).", "r²SCAN+rVV10 search for saddles and their ends in the DFT code, with the learned potential PET-MAD choosing the steps (82 atoms): 2,144 s on 16 vCPUs (AMD EPYC).", "rev-vdW-DF2 single point, with a search for lower electronic states, 2 runs (80 to 82 atoms): 220 to 335 s each on 16 vCPUs (AMD EPYC 9755, Intel Xeon).", "RPBE single point, with a search for lower electronic states, 2 runs (80 to 82 atoms): 166 to 289 s each on 16 vCPUs (AMD EPYC 9755, Intel Xeon).", "HSE06-D3(BJ) single point, with a search for lower electronic states, 2 runs (80 to 82 atoms): 31 s each on one H100.", "rev-vdW-DF2 single point of a molecule in the DFT code, with a search for lower electronic states (2 atoms): 9 s on 8 vCPUs (AMD EPYC).", "RPBE single point of a molecule in the DFT code, with a search for lower electronic states (2 atoms): 6 s on 8 vCPUs (AMD EPYC).", "HSE06-D3(BJ) single point of a molecule in the DFT code, with a search for lower electronic states (2 atoms): 12 s on 8 vCPUs (AMD EPYC).", "rev-vdW-DF2 single points on 3 structures in the DFT code, with a search for lower electronic states (82 atoms): 876 s on 16 vCPUs (AMD EPYC 9755).", "RPBE single points on 3 structures in the DFT code, with a search for lower electronic states (82 atoms): 882 s on 16 vCPUs (AMD EPYC 9755).", "HSE06-D3(BJ) single points on 3 structures in the DFT code, with a search for lower electronic states (82 atoms): 90 s on one H100.", "r²SCAN+rVV10 force constants by finite differences in the DFT code, 4 runs (80 to 82 atoms): 1,971 to 2,071 s each on 16 vCPUs (AMD EPYC 9755, Intel Xeon).", "r²SCAN+rVV10 force constants by finite differences in the DFT code (2 atoms): 25 s on 8 vCPUs (AMD EPYC).", "single points of a molecule or a capped cluster in HSE06-D3(BJ), ωB97M-V, r²SCAN+rVV10, in a triple-zeta basis, in the DFT code, 5 runs (23 to 25 atoms): 37 to 58 s each on 16 vCPUs (AMD EPYC, AMD EPYC 9755, Intel Xeon).", "single points of a molecule or a capped cluster in HSE06-D3(BJ), ωB97M-V, r²SCAN+rVV10, in a triple-zeta basis, in the DFT code (2 atoms): 3 s on 8 vCPUs (AMD EPYC)."]}